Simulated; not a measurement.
{"fragment": "CH3F", "formula": "CH3F", "face": "D0₂₃-ZrAl₃(110)", "about": "Part of a network of reactions for the thermal atomic layer deposition of ZrAl3 on itself. The slab was cut from the crystal at rev-vdW-DF2's lattice (a = 4.007, c = 17.296 Å), and is 8.6 Å thick, with its lowest 57% of atoms held and Al outermost. In rev-vdW-DF2 it had the lowest surface energy of 26 endings of 5 low-index faces that aren't polar, each in its smallest cell, at chemical potentials midway between those of the film's equilibria with its two neighbouring solids. In rev-vdW-DF2's tests of this slab with Cl, CO and an adatom, a finer k-mesh than the energies' moved an energy of adsorption by up to 0.03 eV (1.9%), a wider cell (where the site was the same) by 0.01 eV (0.7%), and more held layers by 0.05 eV (3.6%), where the percentages are of those energies' mean size. The film is taken to be this form of the crystal, though it may grow in another, or be amorphous.", "method": "Plane-wave PAW DFT. rev-vdW-DF2 made the structures and vibrations, from starts that learned potentials proposed, and r²SCAN+rVV10, optB88-vdW and RPBE are single points on those structures. optB88-vdW is close kin to rev-vdW-DF2, so their agreement shows little, and RPBE has no dispersion, so it binds large fragments too weakly. A star marks what is adsorbed. Each fragment is alone in its cell on a clean face, where a film that grows is crowded and rough. Energies are electronic, with no zero-point energy unless they say so. The slab is Al66Zr18, with its lowest 48 atoms held, in a cell of 1.47 nm² by 25 Å, with a dipole correction. Its k-mesh is 2×2 shifted for structures and 3×3 shifted for energies, which are extrapolated from a Gaussian smearing of 0.2 eV. Each energy had a search for lower electronic states. rev-vdW-DF2's also tested for a magnet, and the other methods have spin only where it found one. Free molecules and solids were relaxed in rev-vdW-DF2 too, in cells and meshes of their own, and each method has one cutoff for them and the slab. Atoms count as bonded within 1.22 times the sum of their covalent radii plus 0.1 Å, and hollows of different stacking aren't told apart. Wavenumbers are with the slab held still, so by the reduced mass the stretch of a bond to one of its atoms is too low, by up to about half where that atom is much the lighter.", "search": "The learned potential PET-MAD relaxed 40 starts, which were made by docking it at random sites. It then tried 16 changes to the lowest. Another learned potential relaxed 96 more starts. DFT relaxed 5 of the proposed structures.", "known_errors": ["Against 9 binding energies of H, O and small molecules on Ru, Rh and Ir, derived from measurements, the mean absolute error was 0.33 eV (29% of the mean size) in rev-vdW-DF2, 0.49 (43%) in r²SCAN+rVV10, 0.33 (29%) in optB88-vdW and 0.29 (25%) in RPBE. In rev-vdW-DF2, all of them were too strong. RPBE's error is mostly that of NH₃ and two alkanes, which it binds too weakly or not at all. In rev-vdW-DF2, 7 differences between them of over 0.2 eV (0.61 on average) were 25% off, and 100% had the right sign. So rev-vdW-DF2 missed our pass mark (0.2 eV and 25%, with differences under 50% off and 85% right in sign). Trends between faces are barely tested. No measured case had a halogen, a precursor or a large ligand, or was on Mo or a compound.", "A random 75 early fragments were searched again, about three times as hard and from another seed. In rev-vdW-DF2 that found a state over 0.1 eV lower (3% of a mean formation energy) in 6 of them, by at most 0.8 eV. The larger ones among them had had about 50 to 65 starts on PET-MAD, where later ones have 112."], "adsorption_energy_eV": {"reaction": "CH3F(g) → CH3F*", "rev-vdW-DF2": -0.29, "r²SCAN+rVV10": -0.34, "optB88-vdW": -0.33, "RPBE": 0.04, "range": "0.38 eV, 152% of their mean size (0.05 eV without RPBE)", "signs": "differ, but only by RPBE's"}, "formation_energy_eV": {"reaction": "CH4(g) + HF(g) → CH3F* + H2(g)", "rev-vdW-DF2": 0.82, "r²SCAN+rVV10": 0.86, "optB88-vdW": 0.75, "RPBE": 1.25, "range": "0.50 eV, 54% of their mean size (0.11 eV without RPBE)", "signs": "agree"}, "desorption": {"about": "Whole, by detailed balance with an ideal gas, assuming that every collision sticks with no barrier, on 15 sites a nm². It may react sooner. The adsorbate's atoms vibrate harmonically on a rigid slab, with imaginary modes and those under 50 cm⁻¹ raised to that, which understates the entropy of what is loosely bound.", "°C": [200, 300, 400], "rev-vdW-DF2_zero_point_change_on_adsorbing_eV": 0.03, "free_energy_of_adsorption_at_10_Pa_eV": {"rev-vdW-DF2": [0.74, 0.94, 1.14], "r²SCAN+rVV10": [0.69, 0.89, 1.09], "optB88-vdW": [0.71, 0.91, 1.1]}, "log10_rate_constant_per_s": {"rev-vdW-DF2": [12.0, 12.4, 12.6], "r²SCAN+rVV10": [11.5, 11.9, 12.2], "optB88-vdW": [11.7, 12.1, 12.3], "range": [0.5, 0.5, 0.4]}, "unbound_at_this_structure_or_too_weakly_bound_for_a_rate_in": ["RPBE"]}, "in_rev-vdW-DF2": {"bonded": "F to 1 Al", "bonds_to_the_slab_Å": {"F5–Al(s)": [2.24]}, "own_bonds_Å": {"C1–H2": 1.1, "C1–H3": 1.1, "C1–H4": 1.09, "C1–F5": 1.44}, "bader_charge_e": -0.1, "bader_charges_e": {"C1": 0.46, "H2": 0.05, "H3": 0.05, "H4": 0.05, "F5": -0.72}, "work_function_eV": {"clean": 4.21, "with_it": 3.78}, "largest_move_of_a_slab_atom_Å": 0.06, "wavenumbers_cm-1": "36 57 74 94 103 162 882 1136 1138 1407 1424 1429 2961 3060 3080", "structure_Å": "C1 0.00 0.00 2.72; H2 0.33 1.01 2.43; H3 -1.05 -0.17 2.45; H4 0.19 -0.20 3.78; F5 0.80 -0.94 1.99; Al(s) 0.80 -0.98 -0.25"}, "run_times": ["a search for a fragment's poses with the learned potential PET-MAD (89 atoms): 243 s on 16 vCPUs (Intel Xeon).", "relaxations with a learned potential, and not DFT (89 atoms): 18 s on one shared H100.", "rev-vdW-DF2 relaxation of a slab, 6 runs (84 to 89 atoms): 34 to 401 s each on 16 vCPUs (AMD EPYC, Intel Xeon).", "rev-vdW-DF2 single point on a slab, with a search for lower electronic states, 3 runs (84 to 89 atoms): 63 to 701 s each on 16 vCPUs (AMD EPYC, Intel Xeon).", "r²SCAN+rVV10 single point on a slab, with a search for lower electronic states, 2 runs (84 to 89 atoms): 99 to 113 s each on 16 vCPUs (AMD EPYC).", "optB88-vdW single point on a slab, with a search for lower electronic states, 2 runs (84 to 89 atoms): 56 to 79 s each on 16 vCPUs (AMD EPYC).", "RPBE single point on a slab, with a search for lower electronic states, 2 runs (84 to 89 atoms): 31 to 34 s each on 16 vCPUs (AMD EPYC).", "rev-vdW-DF2 force constants of an adsorbate by finite differences in the DFT code (89 atoms): 781 s on 16 vCPUs (Intel Xeon)."]}